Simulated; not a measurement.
{"title": "Selective deposition: Ru(EtCp)₂ [bis(ethylcyclopentadienyl)ruthenium] on a layer of the inhibitor IiPr [1,3-diisopropylimidazol-2-ylidene] on bare TiN(100)", "layer": {"each_molecule_binds_by": "IiPr → C₉H₁₅N₂* + ½ H₂", "molecules_in_the_full_cell": 3, "molecules_per_nm2": 1.7, "note": "The layer is taken as given here, whether or not it would form and last at a process's temperature."}, "notation": "A star marks what is bound to the surface, and an inhibitor's group is written as its formula in square brackets.", "series": [{"series": "Selective deposition: Ru(EtCp)₂ [bis(ethylcyclopentadienyl)ruthenium] on a layer of IiPr [1,3-diisopropylimidazol-2-ylidene] on each surface", "what_changes": "the surface"}, {"series": "Selective deposition: each precursor on a layer of IiPr [1,3-diisopropylimidazol-2-ylidene] on bare TiN(100)", "what_changes": "the precursor"}, {"series": "Selective deposition: Ru(EtCp)₂ [bis(ethylcyclopentadienyl)ruthenium] on a layer of each inhibitor on bare TiN(100)", "what_changes": "the inhibitor"}], "method": {"slab": "The slab was cut from the bulk crystal, with 4 atomic layers. The lowest 2 are held at the bulk's places. Its pattern was then repeated in a wider cell. Learned potentials proposed the layer's packing. For this record DFT relaxed all but the 80 held atoms of the slab's 238 (Ti₈₀C₂₇H₄₅N₈₆), in a periodic cell of 13.36 by 13.36 Å at 90° (1.78 nm²) that is 30 Å high. Those atoms and that height are the full layer's.", "dft": "Plane-wave PAW DFT, with a cutoff of 510 eV (around which the plane waves fade out), a 2×2 mesh of k-points shifted from Γ by 0.5 and 0.5 of a step, Gaussian smearing of 0.2 eV and a dipole correction. Each gas is one molecule in a box, at the same cutoff. Structures were converged on r²SCAN+rVV10's own forces, to 0.05 eV/Å, or at worst 0.1, unless a doubt says otherwise, by our optimiser, in which a learned potential only chooses the next point. Each energy is then a single point with a search for lower electronic states, magnetic ones included. The values in optB88-vdW and rev-vdW-DF2 are such single points on r²SCAN+rVV10's structures, and not those methods' own minima or saddles.", "search": "The structures were proposed by the potential PET-MAD (PET-MAD-S 1.6, learned from r²SCAN without spin), with D3(BJ) added. For binding, the whole precursor was dropped on the layer from up to 40 starts, and the lowest were briefly annealed with the layer. A reaction's own start counts as bound too, unless the potential's way in to it has a hump that would hinder it. A lower start behind such a hump is noted, or listed as a reaction if it binds by over 1.8 eV. Each search's energies count from the lowest, in DFT, of a few forms of the layer alone, among them any lower one that it had itself made. These reactions were searched, unless a note says otherwise: the sort that is fastest on the clean face and up to two others, at the roomiest places that the layer leaves, and the likeliest of a few sorts of attack on the inhibitor. For each, the precursor was lowered into the layer from up to 40 starts, held with its bonds half made, and annealed. The lowest structures were climbed to saddles, or scanned along those bonds. Where the top was low, the precursor was also drawn back out by stages, to look for a higher point on its way in. DFT then converged the best path's top and its products, but didn't follow the path between them. A saddle has a negative curvature in DFT along the reacting bonds, and may have soft unstable motions besides. Where none was reached, the top is a structure that springs held, without the springs' energy, which can lie above or below the true saddle. Where the way in has a top too, the values are for the one whose free energy at 500 K is estimated to be higher, and each rate takes whichever is higher by its own method and temperature. A second learned potential also annealed some of the best structures, and its structure is used where DFT found that clearly lower. A lower pose or path, or another reaction altogether, may exist.", "states": "All of these are r²SCAN+rVV10's, unless a key names another method. An atom's number is its place in the cell, and a bonded neighbour is any atom within about 1.3 times the sum of the covalent radii, which at a saddle can be a mere contact. Energies count from the surface before the step, with any arriving gas far away. The dipole is the whole cell's, and is positive where its positive end is on top. The room above a site is the mean distance to the inhibitors' nearest heavy atom from points 1.5, 3 and 4.5 Å above it, each counted up to 6 Å.", "rates": "Rates are by transition-state theory, from each named method's energies on r²SCAN+rVV10's structures, with a value for each temperature. The spread is the range of the methods' logarithms. rev-vdW-DF2 and optB88-vdW are close kin, so their agreement shows little. Gases are ideal, with their translation, rigid rotation, symmetry number and spin. Estimated vibrations come from a rule of ours, which turns a gas's rigid motions into soft vibrations and is fitted to calculated ones, so their prefactors are only typical ones. On 919 calculated states, most of them outside that fit, it misses the free energy's thermal part by 12% on average (about 13-fold in a rate at 280 °C), and by far more with bulky ligands, so it's shifted to match a like calculated state where there is one. Every site is taken to cover 0.2 nm², to match the calculated one, to ignore its neighbours and to trap each molecule that strikes it while it's empty. Desorption follows from that by detailed balance. “At once” marks a constant over kT/h, about 10¹³ s⁻¹, where this theory fails and no spread is given. Tunnelling, other conformers and a weakly bound molecule's free gliding are left out, so the spread isn't the whole error. These are single steps on an ideal face, and not rates of growth."}, "known_errors": ["This method's transition states missed our check against measurements: r²SCAN+rVV10 put 18 of 19, mostly of small molecules on silicon and metals, lower against the gas than experiments do, and was off by 0.38 eV on average (76% of their mean size, or 3.7 decades in a rate at 250 °C), and rev-vdW-DF2 by 0.30 eV (59%). A second check judged r²SCAN+rVV10's mean errors by pass marks that we fixed beforehand. Its measurements are mostly of small molecules, and its desorptions mostly of weakly bound ones, near 200 K. The 55 free-energy barriers to desorption from metals were 22% off, mostly too high, which passes, but is no better than guessing one value for all (rev-vdW-DF2 was 30% off, mostly too low, and misses). Without Au and Ag r²SCAN+rVV10's error is 32%, which would miss. The 31 on bare oxides and graphite were 18% off, which passes (rev-vdW-DF2 was 29% off, and misses). The 20 prefactors of desorption were 1.5 decades off, mostly too high, which only just passes, but is no better than guessing one value for all. The 16 free-energy barriers to a first reaction on metals were 26% off, mostly too low, which misses (rev-vdW-DF2 was 26% off, mostly too low, and misses). The 14 free-energy barriers to a layer's decomposition on metals were 51% off, mostly too high, which misses, and is no better than guessing one value for all (rev-vdW-DF2 was 50% off, and misses). The worst was four times too high, in a perfect layer that left its fragments no free site, and 3 more layers gave no value. The 10 chances that a precursor reacts at a collision were 4.2 decades off, too high in 8, which misses, and is no better than guessing one value for all (rev-vdW-DF2 was 4.0 decades off, too high in 8, and misses). About half of those references are our estimates from the dose that saturates a face, whereas the calculation is for its best site. The 12 chances that H₂ or CH₄ reacts at a collision with a metal were 1.6 decades off, too high in 12, which passes (rev-vdW-DF2 was 1.0 decades off, too high in 10, and passes). The 43 full layers' densities were 27% off, which misses. On metals the outcome was right for 42 of 43 molecules that react on heating, and 18 of 27 that leave whole, which misses. Another 5 of its slowest cases hadn't ended. No rate was checked for a precursor of Mo, Ru or Hf, on a native oxide, or for any precursor on a layer.", "The layer is one packing in a small periodic cell, on an ideal slab, and a missing molecule repeats in every cell. A real layer has a range of gaps, and boundaries and dirt, and can spread aside to make room. A co-reactant can also change it, as by hydrolysing a silane's remaining ligands. So these numbers don't say whether a real film grows. No barrier in a layer has been checked against a measurement.", "Forty cases on layers were searched again, from another seed and with twice the effort. In r²SCAN+rVV10, 76 bound states moved by 0.06 eV on average (5% of the binding), and three were lower by 0.2 to 0.9 eV. 126 reactions' tops moved by 0.15 eV (13% of their mean distance from the gas's level): 12 were lower by 0.2 to 1.3 eV, and 14 higher by 0.2 to 1.0. So the fastest rate at 250 °C moved over a hundredfold on 17 of 75 faces. Both searches share their potentials and their rules for sites, and can miss the same path.", "Outside the rates, energies are electronic ones, extrapolated to no smearing, with no zero-point, thermal or entropy terms and no spin–orbit coupling. They hold for this slab and coverage, and the slab's size wasn't varied for this case.", "These are calculated steps on ideal slabs, and no forecast of whether or where a film grows, even where the methods agree. A rule that we built on such steps called 22 of 50 published cases of selective deposition rightly (44%), where always saying “no selectivity” gets 25."], "on_the_full_layer": {"the_layer_alone": {"room_above_the_roomiest_site_Å": 3.3, "work_function_eV": 2.08, "dipole_e_Å": 0.43}, "binding": {"value": {"quantity": "adsorption energy of the whole precursor, which is negative where it binds", "eV": {"r²SCAN+rVV10": -0.93, "optB88-vdW": -1.16, "rev-vdW-DF2": -0.82}, "agreement": "The slab's 3 methods with dispersion agree on the sign, and span 0.34 eV, or 37% of r²SCAN+rVV10's value."}, "held_by": "no bond or hydrogen bond, going by distances", "shortest_distances_Å": {"its C to an inhibitor's H": 2.64}, "height_of_its_Ru_above_the_undisturbed_layer's_highest_heavy_atom_Å": 1.6, "bader_charge_of_the_bound_molecule_e": -0.02}, "reactions": [{"sort": "scission of one of its C–H bonds on the face's metal atoms", "equation": "Ru(EtCp)₂ → C₁₄H₁₇Ru* + H*, by C–H scission, on the face's metal atoms", "outcome": "Its products didn't keep their bonds as DFT relaxed them."}], "not_searched": ["No attack on the inhibitor was searched, since none of the usual sorts suits it and this precursor.", "The clean face's reaction Ru(EtCp)₂ → Ru(EtCp)* + EtCp* wasn't searched here.", "The clean face's reaction Ru(EtCp)₂ → C₁₄H₁₇Ru* + H*, by C–H scission, with the H going to the face's N wasn't searched here."], "rates": {"celsius": [150, 250, 350], "gas_pressure_Pa": 10, "log10_collisions_with_a_site_per_second": [4.2, 4.1, 4.1], "the_whole_molecule": {"vibrations": "estimated", "entropy_of_adsorption_J_per_mol_K_at_250_C_and_1_bar": -198, "desorption": {"log10_prefactor_per_second_at_250_C": 18.2, "arrhenius_activation_energy_eV_at_250_C": {"r²SCAN+rVV10": 0.82, "rev-vdW-DF2": 0.7, "optB88-vdW": 1.04}, "log10_rate_constant_per_second": {"r²SCAN+rVV10": [8.4, 10.3, 11.6], "rev-vdW-DF2": [9.8, 11.5, 12.5], "optB88-vdW": [5.8, 8.2, 9.8], "spread": [4.0, 3.3, 2.7]}}, "log10_share_of_sites_taken_if_it_did_not_react": {"r²SCAN+rVV10": [-4.3, -6.2, -7.5], "rev-vdW-DF2": [-5.7, -7.3, -8.4], "optB88-vdW": [-1.6, -4.0, -5.7], "spread": [4.1, 3.3, 2.7]}}}, "notes_on_the_results": {"doubts": ["No reaction with lasting products was found, which doesn't show that there is none."]}}, "on_the_layer_with_one_molecule_missing": {"the_layer_alone": {"room_above_the_roomiest_site_Å": 4.0, "work_function_eV": 2.27, "dipole_e_Å": 0.26}, "binding": {"doubts": ["Some of these results are doubtful; see the notes after them."], "value": {"quantity": "adsorption energy of the whole precursor, which is negative where it binds", "eV": {"r²SCAN+rVV10": -1.18, "optB88-vdW": -1.33, "rev-vdW-DF2": -0.98}, "agreement": "The slab's 3 methods with dispersion agree on the sign, and span 0.35 eV, or 30% of r²SCAN+rVV10's value."}, "held_by": "no bond or hydrogen bond, going by distances", "shortest_distances_Å": {"its H to the face's Ti": 2.45}, "height_of_its_Ru_above_the_undisturbed_layer's_highest_heavy_atom_Å": 0.4, "bader_charge_of_the_bound_molecule_e": -0.05, "notes": ["optB88-vdW's values are less sure, since the program warned of the bound precursor (density in vacuum).", "rev-vdW-DF2's values are less sure, since the program warned of the bound precursor (density in vacuum)."], "notes_on_the_results": {"doubts": ["The program warned of the electronic state or energy of the bound precursor (density in vacuum)."]}}, "reactions": [{"sort": "scission of one of its C–H bonds on the face's metal atoms", "equation": "Ru(EtCp)₂ → C₁₄H₁₇Ru* + H*, by C–H scission, on the face's metal atoms", "outcome": "Its products didn't keep their bonds as DFT relaxed them."}], "not_searched": ["No attack on the inhibitor was searched, since none of the usual sorts suits it and this precursor.", "The clean face's reaction Ru(EtCp)₂ → Ru(EtCp)* + EtCp* wasn't searched here.", "The clean face's reaction Ru(EtCp)₂ → C₁₄H₁₇Ru* + H*, by C–H scission, with the H going to the face's N wasn't searched here."], "rates": {"celsius": [150, 250, 350], "gas_pressure_Pa": 10, "log10_collisions_with_a_site_per_second": [4.2, 4.1, 4.1], "the_whole_molecule": {"vibrations": "estimated", "entropy_of_adsorption_J_per_mol_K_at_250_C_and_1_bar": -198, "desorption": {"log10_prefactor_per_second_at_250_C": 18.2, "arrhenius_activation_energy_eV_at_250_C": {"r²SCAN+rVV10": 1.07, "rev-vdW-DF2": 0.87, "optB88-vdW": 1.22}, "log10_rate_constant_per_second": {"r²SCAN+rVV10": [5.5, 7.9, 9.6], "rev-vdW-DF2": [7.8, 9.9, 11.2], "optB88-vdW": [3.7, 6.5, 8.4], "spread": [4.1, 3.4, 2.8]}}, "log10_share_of_sites_taken_if_it_did_not_react": {"r²SCAN+rVV10": [-1.3, -3.8, -5.5], "rev-vdW-DF2": [-3.7, -5.7, -7.1], "optB88-vdW": [-0.1, -2.3, -4.3], "spread": [3.6, 3.4, 2.8]}}}, "notes_on_the_results": {"doubts": ["No reaction with lasting products was found, which doesn't show that there is none."]}}, "run_times": ["annealing of the layer with the learned potential PET-MAD and D3(BJ), 2 runs (212 to 238 atoms): 657 to 684 s each on 16 vCPUs (AMD EPYC).", "search for the precursor's poses on the layer with the learned potential PET-MAD and D3(BJ), 2 runs (245 to 271 atoms): 1,294 to 2,492 s each on 16 vCPUs (AMD EPYC, Intel Xeon).", "search for the precursor's reaction in the layer with the learned potential PET-MAD and D3(BJ), 2 runs (245 to 271 atoms): 2,723 to 7,881 s each on 16 vCPUs (AMD EPYC).", "r²SCAN+rVV10 relaxation of a molecule in the DFT code, with the learned potential PET-MAD choosing the steps (33 atoms): 253 s on 16 vCPUs (AMD EPYC).", "r²SCAN+rVV10 single point of a molecule in the DFT code, with a search for lower electronic states (33 atoms): 33 s on 16 vCPUs (AMD EPYC).", "r²SCAN+rVV10 relaxation, with the learned potential PET-MAD choosing the steps, 3 runs (271 atoms): 266 to 1,946 s each on 32 vCPUs (Intel Xeon).", "anneals by molecular dynamics, and relaxations with a learned potential, and not DFT, 2 runs (245 to 271 atoms): 103 to 177 s each on one shared H100.", "r²SCAN+rVV10 relaxation, with the learned potential PET-MAD choosing the steps, 7 runs (212 to 245 atoms): 102 to 1,361 s each on 16 vCPUs (AMD EPYC, Intel Xeon).", "r²SCAN+rVV10 single point, with a search for lower electronic states, 3 runs (212 to 245 atoms): 1,432 to 3,147 s each on 16 vCPUs (AMD EPYC, Intel Xeon).", "r²SCAN+rVV10 single point, with a search for lower electronic states (271 atoms): 802 s on 32 vCPUs (AMD EPYC).", "rev-vdW-DF2 single point, with a search for lower electronic states, 3 runs (212 to 245 atoms): 423 to 1,062 s each on 16 vCPUs (AMD EPYC, Intel Xeon).", "optB88-vdW single point, with a search for lower electronic states, 3 runs (212 to 245 atoms): 660 to 1,934 s each on 16 vCPUs (AMD EPYC, Intel Xeon).", "rev-vdW-DF2 single point of a molecule in the DFT code, with a search for lower electronic states (33 atoms): 31 s on 16 vCPUs (Intel Xeon).", "optB88-vdW single point of a molecule in the DFT code, with a search for lower electronic states (33 atoms): 23 s on 16 vCPUs (AMD EPYC).", "rev-vdW-DF2 single point, with a search for lower electronic states (271 atoms): 307 s on 32 vCPUs (AMD EPYC).", "optB88-vdW single point, with a search for lower electronic states (271 atoms): 362 s on 32 vCPUs (Intel Xeon)."]}